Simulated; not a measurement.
{"formula": "ZnB2O4", "space_group": "C2/c", "property": "phonon spectrum", "method": {"name": "harmonic phonons by finite displacements in r²SCAN", "program": "The DFT code for the forces and phonopy 4.13 for the interpolation, with our own scripts for the force constants and sums", "known_error": "In our tests of r²SCAN on insulators without moments, the highest optical frequency at Γ, without any longitudinal shift, was typically 1.3% from the measured one (91 crystals) and the entropy at 298 K 1.2% (62), with nine in ten within about 6 and 4%, but one soft polar mode was 30% too low."}, "notes": ["The force constants are from frozen waves at 9 distinct wavevectors, on a superlattice that is at least 10 Å across.", "The LO–TO splitting is from Born charges and ε∞ found by perturbation theory with r²SCAN.", "The optical frequencies at Γ are without the shift of the longitudinal modes.", "The sums over the modes are given whether or not the crystal survives to each temperature, and leave out anharmonicity and thermal expansion.", "An instability between the calculated wavevectors could be missed, as could a weak one to a uniform strain.", "The Debye temperature is that of a Debye spectrum with the same mean frequency, and can lie far from the usual one, which rests on the sound waves.", "The dispersion's lines are in the reciprocal axes of the conventional cell, and run from Γ up to the wave that doubles the primitive cell. A point with * is interpolated, which is least sure for the lowest branches, and can make a real mode imaginary. At ζ = 0 the longitudinal modes have their shift for that direction.", "Wavevectors q are in the reciprocal axes of the conventional cell.", "The remaining notes are on the crystal's structure and ground state.", "The gap in r²SCAN is typically 20 to 30% too narrow, by our tests."], "caution": "Some of these results are doubtful; see the notes after them.", "structure": {"cell": {"a": 9.25, "b": 5.736, "c": 4.398, "beta": 106.01}, "sites": [["Zn", "4e", 0, 0.1822, 0.25], ["B", "8f", 0.19, 0.3914, 0.8811], ["O", "8f", 0.1427, 0.4159, 0.5423], ["O", "8f", 0.1435, 0.1575, 0.9827]], "relaxed_in": "r²SCAN", "starting_structure": "a calculated one from the Open Quantum Materials Database"}, "values": {"has_imaginary_modes": null, "highest_frequency_cm-1": 1265, "optical_frequencies_at_gamma_cm-1": [131, 137, 140, 175, 210, 260, 290, 336, 355, 375, 387, 399, 437, 454, 457, 500, 561, 596, 605, 639, 647, 650, 701, 706, 747, 791, 793, 851, 865, 929, 942, 964, 976, 992, 1016, 1089, 1103, 1116, 1135], "highest_longitudinal_frequency_at_gamma_cm-1": 1265, "frequencies_at_zone_boundary_cm-1": {"q = (1, 0, 0)": [22, 103, 108, 146, 179, 183, 199, 238, 258, 290, 310, 340, 392, 394, 439, 442, 465, 495, 525, 538, 589, 627, 634, 663, 665, 690, 705, 730, 779, 791, 849, 868, 904, 972, 976, 979, 1020, 1077, 1079, 1105, 1149, 1165], "q = (1/2, 1/2, 1/2)": [81, 108, 146, 149, 151, 212, 217, 225, 265, 273, 332, 338, 407, 439, 443, 463, 485, 502, 508, 517, 616, 629, 640, 648, 650, 655, 686, 695, 762, 772, 815, 831, 880, 901, 947, 1006, 1070, 1081, 1145, 1159, 1178, 1201], "q = (1/2, 1/2, 0)": [94, 118, 130, 133, 172, 175, 211, 240, 262, 264, 280, 294, 351, 384, 442, 466, 499, 505, 556, 564, 578, 584, 625, 628, 630, 636, 758, 772, 813, 817, 851, 868, 931, 956, 961, 988, 1013, 1050, 1090, 1106, 1125, 1212], "q = (1, 0, 1/2)": [99, 99, 144, 144, 193, 193, 243, 243, 293, 293, 360, 360, 403, 403, 449, 449, 469, 469, 564, 564, 579, 579, 620, 620, 669, 669, 719, 719, 758, 758, 820, 820, 911, 911, 959, 959, 1085, 1085, 1148, 1148, 1185, 1185], "q = (0, 0, 1/2)": [100, 100, 132, 132, 197, 197, 232, 232, 283, 283, 329, 329, 367, 367, 433, 433, 487, 487, 554, 554, 581, 581, 623, 623, 661, 661, 723, 723, 777, 777, 829, 829, 903, 903, 950, 950, 1072, 1072, 1144, 1144, 1220, 1220]}, "dispersion_cm-1": {"(ζ, 0, 0)": {"ζ = 0": [0, 0, 0, 131, 137, 140, 210, 213, 290, 302, 336, 355, 375, 390, 399, 437, 454, 475, 500, 561, 596, 605, 639, 647, 650, 701, 706, 749, 791, 793, 851, 865, 929, 949, 976, 992, 1013, 1089, 1103, 1116, 1135, 1162], "ζ = 1/2*": [20, 65, 111, 131, 155, 169, 204, 208, 268, 310, 314, 357, 390, 399, 405, 435, 458, 483, 511, 552, 594, 616, 635, 654, 657, 696, 705, 741, 784, 795, 850, 867, 916, 959, 977, 984, 1016, 1086, 1099, 1102, 1143, 1164], "ζ = 1": [22, 103, 108, 146, 179, 183, 199, 238, 258, 290, 310, 340, 392, 394, 439, 442, 465, 495, 525, 538, 589, 627, 634, 663, 665, 690, 705, 730, 779, 791, 849, 868, 904, 972, 976, 979, 1020, 1077, 1079, 1105, 1149, 1165]}, "(0, ζ, 0)": {"ζ = 0": [0, 0, 0, 131, 140, 175, 210, 219, 260, 290, 339, 355, 378, 387, 399, 437, 454, 457, 500, 561, 596, 605, 639, 647, 650, 706, 706, 747, 793, 851, 865, 879, 940, 942, 963, 976, 1016, 1065, 1089, 1116, 1135, 1208], "ζ = 1/2*": [88, 109, 128, 144, 150, 205, 224, 232, 248, 264, 269, 305, 356, 383, 452, 456, 494, 508, 559, 563, 579, 584, 618, 629, 634, 637, 764, 767, 808, 827, 837, 881, 931, 956, 956, 996, 1003, 1054, 1100, 1109, 1123, 1205], "ζ = 1": [22, 103, 108, 146, 179, 183, 199, 238, 258, 290, 310, 340, 392, 394, 439, 442, 465, 495, 525, 538, 589, 627, 634, 663, 665, 690, 705, 730, 779, 791, 849, 868, 904, 972, 976, 979, 1020, 1077, 1079, 1105, 1149, 1165]}, "(0, 0, ζ)": {"ζ = 0": [0, 0, 0, 131, 137, 140, 210, 215, 273, 290, 336, 355, 375, 387, 399, 437, 454, 457, 500, 561, 596, 605, 639, 647, 653, 701, 706, 757, 791, 793, 851, 865, 929, 943, 964, 976, 992, 1089, 1103, 1116, 1135, 1265], "ζ = 1/4": [74, 89, 118, 128, 158, 181, 201, 216, 304, 306, 324, 325, 370, 393, 413, 434, 441, 482, 511, 556, 559, 613, 630, 632, 674, 698, 711, 762, 777, 787, 835, 842, 906, 909, 956, 970, 1024, 1100, 1127, 1131, 1161, 1255], "ζ = 1/2": [100, 100, 132, 132, 197, 197, 232, 232, 283, 283, 329, 329, 367, 367, 433, 433, 487, 487, 554, 554, 581, 581, 623, 623, 661, 661, 723, 723, 777, 777, 829, 829, 903, 903, 950, 950, 1072, 1072, 1144, 1144, 1220, 1220]}}, "density_of_states": {"bin_width_cm-1": 100, "percent_of_modes": [3, 11, 10, 8, 10, 8, 12, 8, 7, 8, 5, 8, 1]}, "mean_frequency_cm-1": 599, "mean_frequency_by_element_cm-1": {"Zn": 168, "B": 842, "O": 586}, "debye_temperature_of_the_mean_frequency_K": 1150, "widest_gap_cm-1": 0, "zero_point_energy_meV_per_atom": 111.5, "vibrational_free_energy_meV_per_atom": {"50 K": 111, "100 K": 111, "200 K": 106, "298 K": 97, "600 K": 41, "1000 K": -81}, "vibrational_entropy_J_per_K_mol_atoms": {"50 K": 0.6, "100 K": 2.4, "200 K": 6.8, "298 K": 11.4, "600 K": 23.5, "1000 K": 34.7}, "isochoric_heat_capacity_J_per_K_mol_atoms": {"50 K": 1.4, "100 K": 4.1, "200 K": 9.3, "298 K": 13.6, "600 K": 20.5, "1000 K": 23.1}, "isochoric_specific_heat_at_298_K_J_per_g_K": 0.633, "mean_on_site_force_constant_N_per_m": {"Zn": 146, "B": 505, "O": 386}, "rms_displacement_along_one_axis_at_298_K_Å": null, "rms_displacement_along_one_axis_at_0_K_Å": null, "rms_displacement_by_axis_at_298_K_Å": null}, "ground_state": {"method": "r²SCAN", "program": "dft", "energy_above_hull_meV_per_atom": 62, "magnetic_order": "none"}, "notes_on_the_results": {"notes": ["The zone's boundary is listed only where a wave doubles the cell. The softest mode there has 45% of its kinetic energy on O, 42% on Zn and 13% on B. O moves furthest.", "The spectrum has no gap wider than 6 cm⁻¹.", "A mode at Γ or on the zone's boundary is too soft, beside the calculation's noise, to be sure of its frequency or that it's real, so the displacements are unsettled and may be far off, and the sums at 50 to 200 K are less sure than the rest."]}, "run_times": {"this_property": ["r²SCAN single point, 23 runs (14 atoms, 128 k-points): 14 to 40 s each on 4 vCPUs (Intel Xeon), summing to 11 min.", "r²SCAN single point, 118 runs: from 5 s (28 atoms, 64 k-points) to 38 s (56 atoms, 32 k-points) on 16 vCPUs, summing to 31 min.", "r²SCAN DFPT permittivity and Born charges with their ground state (14 atoms, 96 k-points, further k-points of its own for the field's response): 7 s on 16 vCPUs (AMD EPYC).", "phonopy, phonon spectrum and thermal properties from given force constants (14 atoms): 5 s on 4 vCPUs (AMD EPYC).", "phonopy, phonon density of states from given force constants (14 atoms): 3 s on 4 vCPUs (AMD EPYC).", "phonopy, phonon dispersion from given force constants (14 atoms): 1 s on 4 vCPUs (AMD EPYC).", "Together these used 9.0 vCPU-hours."]}}